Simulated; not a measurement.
{"formula": "ScZrPd14", "space_group": "P4/mmm", "property": "Bader charges", "method": {"name": "r²SCAN, with Bader's analysis of the density", "program": "our DFT code", "known_error": "In our tests on over 100 crystals, our DFT code's and VASP's mean charges of an element differed by 0.01 e in the median, and by about 0.3 e at most, in perchlorates, where our DFT code's match a calculation with all the electrons."}, "notes": ["Sites are numbered by element in the order of the structure's list, and are given only where an element's atoms differ by 0.05 e or more.", "A Bader charge is not an oxidation state: in a salt it's usually smaller, and in an alloy it also counts how the atoms share the space.", "Our own script averages the atoms' charges, and gives any maximum of the density on a bond between two like atoms of a non-metal or metalloid to those atoms.", "Electrons between the atoms, as in an electride, count as an atom's unless the density has a maximum there."], "structure": {"cell": {"a": 5.59, "c": 7.898}, "sites": [["Sc", "1a", 0, 0, 0], ["Zr", "1c", 0.5, 0.5, 0], ["Pd", "1b", 0, 0, 0.5], ["Pd", "1d", 0.5, 0.5, 0.5], ["Pd", "2e", 0, 0.5, 0.5], ["Pd", "2f", 0, 0.5, 0], ["Pd", "8r", 0.2503, 0.2503, 0.2496]], "relaxed_in": "r²SCAN", "starting_structure": "a calculated one from the Alexandria database"}, "values": {"mean_charges_e": {"Sc": 1.67, "Zr": 1.84, "Pd": -0.25}, "charges_of_unlike_sites_e": {"Pd1": -0.05, "Pd2": -0.02, "Pd3": -0.06, "Pd4": -0.48, "Pd5": -0.29}, "mean_basin_volumes_Å3": {"Sc": 9.7, "Zr": 12.1, "Pd": 16.1}}, "ground_state": {"method": "r²SCAN", "program": "our DFT code", "energy_above_hull_meV_per_atom": 29, "magnetic_order": "none"}, "run_times": {"this_property": ["Our DFT code, r²SCAN single point with Bader charges (16 atoms, 864 k-points): 50 s on 16 vCPUs (Intel Xeon)."]}}